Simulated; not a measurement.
{"formula": "La2Mn2GeSi", "space_group": "P4mm", "property": "Bader charges", "method": {"name": "r²SCAN, with Bader's analysis of the density", "program": "our DFT code", "known_error": "In our tests on over 100 crystals, our DFT code's and VASP's mean charges of an element differed by 0.01 e in the median, and by about 0.3 e at most, in perchlorates, where our DFT code's match a calculation with all the electrons."}, "notes": ["A Bader charge is not an oxidation state: in a salt it's usually smaller, and in an alloy it also counts how the atoms share the space.", "Our own script averages the atoms' charges, and gives any maximum of the density on a bond between two like atoms of a non-metal or metalloid to those atoms.", "The remaining notes are on the crystal's structure and ground state.", "r²SCAN can give a metal moments that are too large, or that the real one lacks, and can choose the wrong order.", "r²SCAN's large moments on Mn made several metals' volumes over 5% too large in our tests."], "caution": "Some of these results are doubtful; see the notes after them.", "values": {"mean_charges_e": null}, "structure": {"cell": {"a": 4.243, "c": 7.495}, "sites": [["La", "1a", 0, 0, 0], ["La", "1b", 0.5, 0.5, 0.3194], ["Mn", "2c", 0.5, 0, 0.6672], ["Ge", "1a", 0, 0, 0.4605], ["Si", "1b", 0.5, 0.5, 0.8632]], "relaxed_in": "r²SCAN", "starting_structure": "a calculated one from the Open Quantum Materials Database"}, "ground_state": {"method": "r²SCAN", "program": "our DFT code", "energy_above_hull_meV_per_atom": 12, "magnetic_order": "antiferromagnetic"}, "notes_on_the_results": {"notes": ["A run for this analysis departs from the ground state's: the energy differs by over 25 meV per atom. So one of the two isn't converged, or they are in different states. For that reason its figures, which follow, don't count as the crystal's values.", "Bader charges, in e, as each element's mean: La +1.15, Mn +0.40, Ge −1.56 and Si −1.55.", "The atoms' regions have mean volumes, in Å³, of: La 26.1, Mn 14.6, Ge 27.1 and Si 26.4."]}, "run_times": {"this_property": ["Our DFT code, r²SCAN single point with Bader charges (12 atoms, 324 k-points, spin-polarised): 33 s on 16 vCPUs (Intel Xeon)."]}}